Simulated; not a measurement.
{"formula": "Fe2Pd5Al", "space_group": "Pbam", "property": "relaxed structure and formation energy", "method": {"name": "r²SCAN", "program": "dft", "known_error": "On magnetic metals in our tests, it missed measured formation enthalpies by 0.08 eV per atom and volumes by 2% on average. Its competing phases and elements may have used any of our builds. Put on one zero, their energies agreed within 0.13 meV per atom in nine of ten, but about one magnetic run in fifty ended in another state."}, "notes": ["A learned potential took the relaxation's first steps, and DFT finished it. No distortion of lower symmetry was looked for, except any that an order of spins or orbitals brings, so the crystal may be unstable against one.", "The hull is built from a list of measured and predicted phases of these elements, in the same method. Most of those were relaxed by a learned potential and then loosely by DFT, which in a few left the potential's cell as it was.", "In our tests the cohesive energies of 22 transition metals missed by 0.4 eV per atom on average, and a compound carries its elements' errors in proportion.", "The states at the Fermi level are averaged over about 0.1 eV.", "A label such as Pd1 counts that element's sites, in the structure's order.", "The formation energy is relative to ferromagnetic bcc Fe, fcc Pd (ferromagnetic in r²SCAN, unlike the real metal; the moments lower that metal by about 10 meV per Pd atom) and fcc Al.", "Our list of phases has no other structure of this formula, so none was compared.", "r²SCAN puts the magnetic metals Cr, Fe and Co too low in energy beside many of their compounds, so one that has been made can seem unstable, most of all where that element is among its competing phases. In our tests, the formation energies of CoSb, Co₂P, Zr₂Co, HfCo₂, FeGe, FeSi and Cr₃Si lay about 0.1 to 0.2 eV per atom above measured ones, but those of Pt's alloys with Cr or Fe (CrPt₃, FePt, FePt₃ and Fe₃Pt) lay about as far below.", "r²SCAN can give a metal moments that are too large, or that the real one lacks, and can choose the wrong order."], "structure": {"cell": {"a": 5.363, "b": 10.478, "c": 4.044}, "sites": [["Fe", "4g", 0.1817, 0.1377, 0], ["Pd", "2b", 0, 0, 0.5], ["Pd", "4g", 0.187, 0.392, 0], ["Pd", "4h", 0.0788, 0.7392, 0.5], ["Al", "2d", 0, 0.5, 0.5]], "relaxed_in": "r²SCAN", "before_relaxation": {"source": "a calculated one from the Alexandria database", "space_group": "Pbam", "cell": {"a": 5.41, "b": 10.54, "c": 4.077}, "sites": [["Fe", "4g", 0.1811, 0.1379, 0], ["Pd", "2b", 0, 0, 0.5], ["Pd", "4g", 0.1858, 0.3922, 0], ["Pd", "4h", 0.0802, 0.7397, 0.5], ["Al", "2d", 0, 0.5, 0.5]]}}, "values": {"formation_energy_eV_per_atom": -0.384, "energy_above_hull_meV_per_atom": 18, "cohesive_energy_eV_per_atom": 4.56, "band_gap_eV": 0.0, "states_at_fermi_level_per_eV_per_atom": 0.46, "unenhanced_sommerfeld_coefficient_mJ_per_K2_per_mol_of_atoms": 1.09, "density_g_per_cm3": 9.8, "volume_Å3_per_atom": 14.2, "magnetic_order": "antiferromagnetic", "kind_of_order_is_decided_in_this_method": true, "net_moment_μB_per_formula_unit": 0.0, "dimensions_of_bonding": 3, "is_polar": false, "nearest_neighbours_Å": {"Pd–Al": 2.52, "Fe–Pd": 2.62}, "neighbours": {"Fe": "10 Pd at 2.62 to 2.78 Å and 2 Al at 3.01 Å [cuboctahedron]", "Pd1": "4 Fe at 2.67 Å, 2 Al at 2.68 Å and 6 Pd (2 at 2.77 and 4 at 2.86 Å) [cuboctahedron]", "Pd2": "2 Al at 2.52 Å, 4 Fe (1 at 2.66, 2 at 2.67 and 1 at 2.73 Å) and 7 Pd at 2.83 to 3.02 Å", "Pd3": "1 Al at 2.54 Å, 4 Fe (2 at 2.62 and 2 at 2.78 Å) and 7 Pd at 2.69 to 2.87 Å [cuboctahedron]", "Al": "8 Pd (4 at 2.52, 2 at 2.54 and 2 at 2.68 Å) and 4 Fe at 3.01 Å [distorted cuboctahedron]"}, "shortest_distances_of_other_pairs_Å": {"Fe–Fe": 3.48}, "lowest_mixture_of_other_formulas": [{"formula": "FePd2", "space_group": "I4/mmm", "share_of_atoms": 0.525, "formation_energy_eV_per_atom": -0.161, "structure_is_from": "Alexandria"}, {"formula": "Pd2Al", "space_group": "Pnma", "share_of_atoms": 0.375, "formation_energy_eV_per_atom": -0.828, "structure_is_from": "the Materials Project"}, {"formula": "Fe3Pd", "space_group": "P4/nmm", "share_of_atoms": 0.1, "formation_energy_eV_per_atom": -0.07, "structure_is_from": "our own calculations"}], "energy_above_that_mixture_meV_per_atom": 18}, "run_times": {"relaxation_and_ground_state": ["The learned potential PET-OMat, first guess at the structure, which DFT may not use (16 atoms): 9 s on 4 vCPUs (AMD EPYC).", "r²SCAN single point, 2 runs (16 atoms): 35 s (48 k-points, spin-polarised) and 37 s (210 k-points, light settings) on 4 vCPUs (Intel Xeon).", "r²SCAN single point, 16 runs (spin-polarised): from 20 s (16 atoms, 210 k-points, light settings) to 2.1 min (32 atoms, 108 k-points, light settings) on 16 vCPUs (Intel Xeon), summing to 16 min.", "r²SCAN relaxation, 3 runs (spin-polarised, 5 steps): from 61 s to 73 s (both of those: 16 atoms, 180 k-points) on 16 vCPUs (Intel Xeon), summing to 3.4 min.", "r²SCAN single point (32 atoms, 108 k-points, spin-polarised, light settings): 99 s on 16 vCPUs (Intel Xeon).", "r²SCAN single point with band energies (32 atoms, 200 k-points, bands at 116 k-points, spin-polarised): 3.7 min on 16 vCPUs (Intel Xeon).", "Together these used 6.7 vCPU-hours."]}}